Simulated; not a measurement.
{"material": "amorphous Si₇₇B₁₂Zr₁₁ oxide", "family": "silicate glasses and oxynitrides", "design": {"base": "Si", "second": "Zr", "second_percent": 11, "third": "B", "third_percent": 12, "fourth": null, "fourth_percent": 0, "nitrogen": 0}, "nominal_atomic_percent": {"B": 4.08, "O": 65.99, "Si": 26.19, "Zr": 3.74}, "method": "One cell of this glass, which learned potentials quenched from the melt and DFT then relaxed. One cell's values scatter about the glass's. Springs kept the hot anions from pairing. So fast a quench leaves more disorder than a real glass has, and the composition may really crystallise or unmix. VASP then calculated the cells in r²SCAN+rVV10 at one k-point, without spin. A cell counts as relaxed if no force is over 0.15 eV/Å. A learned potential proposes how the ions follow a strain or a field, and directions in which it slides are pinned. That can leave one cell's modulus a fifth too high. The moduli are Voigt's averages, an upper bound. Neighbours are counted within 1.32 times the cation's usual distance to its three nearest anions, and their means are over the cations. The mean bond length averages each kind of bond's median. The formation energy is from the elements' crystals and molecules, whose runs had their own cutoff and k-meshes, with no correction. The electrons' responses are plain r²SCAN's. The spectrum is of independent electrons on a finer mesh, with the empty bands raised by HSE06's shift. Tauc's line is fitted where α is 30,000 to 200,000 per cm, and no gap is given where it ends well below the cells' lowest transitions. The index is at 633 nm, from ε∞ in a finite field, with that spectrum's dispersion.", "check_against_measurements": {"summary": "Against measurements on dense films and bulk glasses of oxides and oxynitrides, this method's mean error, and its root-mean-square error in a change, were: density 1% low and 5% (45 cases); Young's modulus 18% low and 21% (29 cases); index 1% high and 3% (34 cases); dielectric constant κ 3% low and 37% (76 cases); Tauc gap 13% low and 23% (31 cases, and 1 with no value). Over amorphous materials of all sorts, they were 1% high and 2% for 50 bond lengths, and 1% high and 13% for 53 coordination numbers. No formation energy or thermal conductivity was compared.", "properties": {"density": {"bar": "met", "least_change_taken_as_resolved": "12%"}, "Young's modulus": {"bar": "missed, with an error in a change of 21% (23% among films), against a bar of 11% and 64% for predicting no change", "least_change_taken_as_resolved": "26%"}, "refractive index": {"bar": "missed, with an error in a change of 4.1% among films, against a bar of 3.5% and 19% for predicting no change", "least_change_taken_as_resolved": "7%"}, "dielectric constant κ": {"bar": "missed, with an error in a change of 37% (45% among films), against a bar of 15% and 90% for predicting no change", "least_change_taken_as_resolved": "45%"}, "Tauc gap": {"bar": "missed, with an error in a change of 23%, against a bar of 9% and 39% for predicting no change", "least_change_taken_as_resolved": "26%"}, "mean bond length": {"bar": "missed, with an error in a change of 2.7% among films, against a bar of 2% and 22% for predicting no change", "least_change_taken_as_resolved": "4%"}, "mean coordination number": {"bar": "missed, with an error in a change of 13% (15% among films), against a bar of 10% and 69% for predicting no change", "least_change_taken_as_resolved": "17%"}}}, "atoms_in_the_cell": {"B": 4, "O": 66, "Si": 26, "Zr": 4}, "density_g_per_cm3": 2.661, "youngs_modulus_gpa": 66.454, "mean_coordination": 4.0, "mean_bond_length_angstrom": 1.66, "formation_energy_ev_per_atom": -2.956, "static_dielectric_constant": 4.933, "refractive_index": 1.57, "tauc_gap_ev": 6.477, "bulk_modulus_gpa": 48.93, "shear_modulus_gpa": 26.088, "electronic_dielectric_constant": 2.43, "hse06_gap_between_levels_at_gamma_ev": 5.622, "failures": [], "structure_from_the_learned_potential": {"cubic_cell_side_angstrom": 11.109, "positions_angstrom": {"B": [[5.758, 5.451, 7.317], [2.779, 4.292, 8.82], [6.94, 7.807, 3.891], [4.215, 0.408, 1.631]], "O": [[8.887, 7.216, 0.457], [1.249, 1.74, 10.936], [4.87, 8.37, 1.462], [1.631, 4.43, 9.611], [8.206, 5.973, 9.367], [10.804, 0.854, 4.791], [6.468, 7.656, 10.128], [1.929, 9.443, 8.795], [8.292, 5.181, 6.738], [3.143, 2.325, 6.195], [4.507, 8.755, 8.703], [0.595, 1.334, 2.39], [5.166, 5.105, 2.586], [10.099, 2.305, 9.779], [5.124, 0.881, 0.744], [10.997, 7.741, 2.042], [2.398, 0.797, 4.222], [2.714, 8.18, 10.907], [7.068, 7.097, 2.72], [5.884, 6.775, 7.646], [5.882, 4.49, 8.281], [7.869, 3.016, 8.999], [0.603, 10.004, 3.423], [7.471, 7.393, 5.091], [9.843, 5.358, 2.122], [1.241, 5.948, 6.367], [2.859, 7.912, 6.971], [9.342, 7.229, 7.116], [9.667, 6.065, 4.637], [3.819, 0.442, 9.529], [0.042, 5.951, 11.1], [0.709, 5.008, 3.815], [6.238, 8.963, 3.772], [6.023, 1.951, 7.277], [3.366, 10.616, 6.99], [5.671, 2.262, 9.827], [3.002, 5.762, 4.35], [2.414, 8.572, 2.346], [9.704, 3.407, 4.054], [9.597, 10.249, 1.01], [8.72, 9.398, 9.84], [7.024, 10.093, 1.488], [7.015, 2.614, 4.927], [7.747, 0.443, 5.673], [6.919, 5.571, 0.604], [6.996, 9.163, 7.99], [1.27, 6.94, 8.948], [5.548, 5.122, 6.007], [2.911, 0.714, 1.542], [10.465, 5.212, 8.547], [4.65, 10.673, 2.611], [6.292, 10.733, 9.883], [4.087, 2.996, 3.849], [1.036, 1.452, 8.312], [8.464, 0.854, 2.678], [7.407, 4.614, 3.251], [3.182, 5.427, 8.09], [0.062, 8.603, 10.578], [1.042, 7.612, 4.38], [8.162, 1.131, 0.051], [10.846, 10.969, 9.893], [8.347, 0.517, 8.605], [3.109, 6.241, 1.382], [2.213, 3.306, 1.654], [5.039, 0.892, 5.084], [3.412, 3.155, 8.77]], "Si": [[1.741, 1.804, 1.34], [6.701, 5.606, 2.201], [0.866, 0.466, 3.754], [0.485, 5.527, 9.637], [10.221, 6.614, 1.175], [5.957, 8.06, 8.614], [5.195, 0.776, 10.242], [5.736, 9.512, 2.303], [3.618, 1.69, 4.821], [7.587, 10.255, 9.036], [1.489, 6.113, 4.759], [10.16, 4.865, 3.645], [9.071, 5.863, 8.034], [3.255, 9.286, 7.818], [10.061, 9.803, 10.639], [0.296, 1.359, 9.715], [8.26, 0.052, 1.306], [6.31, 2.964, 8.538], [3.342, 7.829, 1.263], [0.958, 8.501, 3.03], [8.596, 1.738, 9.684], [8.648, 6.523, 5.782], [1.503, 8.397, 9.906], [6.424, 1.331, 5.813], [2.213, 6.557, 7.493], [7.61, 6.654, 10.701]], "Zr": [[3.132, 4.725, 2.628], [5.808, 4.087, 4.399], [2.946, 1.342, 7.93], [8.989, 1.556, 4.41]]}}, "structure_relaxed_by_dft": {"cubic_cell_side_angstrom": 11.105, "positions_angstrom": {"B": [[5.753, 5.453, 7.317], [2.796, 4.299, 8.813], [6.938, 7.802, 3.897], [4.201, 0.401, 1.637]], "O": [[8.887, 7.224, 0.465], [1.247, 1.734, 10.921], [4.869, 8.376, 1.452], [1.644, 4.438, 9.601], [8.211, 5.972, 9.371], [10.794, 0.848, 4.798], [6.474, 7.662, 10.125], [1.936, 9.448, 8.781], [8.281, 5.172, 6.741], [3.128, 2.348, 6.177], [4.509, 8.757, 8.698], [0.578, 1.326, 2.382], [5.162, 5.095, 2.581], [10.103, 2.313, 9.755], [5.112, 0.878, 0.751], [11.006, 7.73, 2.038], [2.385, 0.797, 4.217], [2.715, 8.176, 10.894], [7.055, 7.076, 2.73], [5.892, 6.778, 7.643], [5.869, 4.495, 8.288], [7.859, 3.019, 8.996], [0.59, 9.995, 3.415], [7.467, 7.389, 5.098], [9.841, 5.347, 2.123], [1.245, 5.941, 6.368], [2.864, 7.916, 6.96], [9.343, 7.225, 7.119], [9.662, 6.057, 4.641], [3.813, 0.448, 9.531], [0.046, 5.952, 11.094], [0.71, 4.999, 3.818], [6.246, 8.966, 3.766], [5.991, 1.936, 7.306], [3.386, 10.624, 6.976], [5.664, 2.277, 9.853], [3.015, 5.744, 4.349], [2.415, 8.58, 2.335], [9.699, 3.399, 4.063], [9.598, 10.246, 1.014], [8.716, 9.396, 9.837], [7.02, 10.095, 1.48], [7.015, 2.624, 4.973], [7.729, 0.436, 5.693], [6.929, 5.564, 0.604], [6.994, 9.167, 7.981], [1.273, 6.94, 8.942], [5.536, 5.115, 6.01], [2.895, 0.702, 1.539], [10.466, 5.204, 8.54], [4.645, 10.668, 2.62], [6.295, 10.746, 9.877], [4.085, 2.98, 3.822], [1.049, 1.446, 8.292], [8.451, 0.859, 2.69], [7.403, 4.591, 3.256], [3.196, 5.438, 8.083], [0.067, 8.602, 10.57], [1.058, 7.602, 4.374], [8.17, 1.14, 0.058], [10.839, 10.968, 9.887], [8.352, 0.523, 8.604], [3.108, 6.241, 1.382], [2.207, 3.296, 1.647], [5.03, 0.906, 5.087], [3.429, 3.156, 8.762]], "Si": [[1.727, 1.796, 1.333], [6.698, 5.588, 2.201], [0.851, 0.46, 3.747], [0.487, 5.524, 9.632], [10.219, 6.608, 1.177], [5.959, 8.061, 8.608], [5.192, 0.783, 10.247], [5.735, 9.511, 2.3], [3.605, 1.695, 4.807], [7.587, 10.257, 9.03], [1.5, 6.101, 4.76], [10.155, 4.859, 3.649], [9.069, 5.856, 8.034], [3.263, 9.29, 7.805], [10.06, 9.8, 10.635], [0.299, 1.357, 9.695], [8.26, 0.055, 1.31], [6.292, 2.972, 8.554], [3.342, 7.831, 1.256], [0.964, 8.494, 3.027], [8.597, 1.746, 9.682], [8.643, 6.519, 5.785], [1.506, 8.401, 9.891], [6.408, 1.331, 5.837], [2.219, 6.563, 7.487], [7.613, 6.657, 10.701]], "Zr": [[3.13, 4.715, 2.62], [5.803, 4.075, 4.401], [2.964, 1.351, 7.916], [8.98, 1.552, 4.432]]}}, "run_times": ["melt and quench on the learned potential PET-MAD-S 1.6 (with VASP's single points, to correct its pressure), 6 runs (97 to 100 atoms): 3,748 to 6,854 s each on 4 vCPUs (Intel Xeon).", "r²SCAN+rVV10 relaxation in VASP, 6 runs (97 to 100 atoms): 265 to 784 s each on 16 vCPUs (AMD EPYC, Intel Xeon).", "r²SCAN response to a field in VASP, 4 runs (97 to 100 atoms): 851 to 1,855 s each on 16 vCPUs (AMD EPYC, Intel Xeon).", "r²SCAN response to a field in VASP (again, by damped steps, as the Born charges had missed their sum rule), 2 runs (97 to 100 atoms): 933 to 2,198 s each on 16 vCPUs (AMD EPYC, Intel Xeon).", "r²SCAN+rVV10 force constants in VASP, 4 runs (97 to 100 atoms): 381 to 684 s each on 16 vCPUs (AMD EPYC, Intel Xeon).", "r²SCAN+rVV10 elastic constants in VASP, 6 runs (97 to 100 atoms): 703 to 1,131 s each on 16 vCPUs (AMD EPYC, Intel Xeon).", "HSE06 levels in VASP, 4 runs (97 to 100 atoms): 120 to 154 s each on 16 vCPUs (AMD EPYC).", "r²SCAN optical spectrum in VASP, 4 runs (97 to 100 atoms): 404 to 888 s each on 16 vCPUs (AMD EPYC, Intel Xeon)."]}